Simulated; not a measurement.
{"formula": "K3HCl2", "space_group": "P-3m1", "property": "relaxed structure and formation energy", "method": {"name": "r²SCAN+rVV10", "program": "dft"}, "notes": ["A learned potential took the relaxation's first steps, and DFT finished it. No distortion of lower symmetry was looked for, except any that an order of spins or orbitals brings, so the crystal may be unstable against one.", "The hull is built from a list of measured and predicted phases of these elements, in the same method. Most of those were relaxed by a learned potential and then loosely by DFT, which in a few left the potential's cell as it was.", "A label such as K1 counts that element's sites, in the structure's order.", "The formation energy is relative to bcc K, H₂ molecules and Cl₂ molecules.", "The gap in r²SCAN+rVV10 is typically 20 to 30% too narrow, by our tests."], "structure": {"cell": {"a": 4.279, "c": 10.539}, "sites": [["K", "1a", 0, 0, 0], ["K", "2d", "1/3", "2/3", 0.353], ["H", "1b", 0, 0, 0.5], ["Cl", "2d", "1/3", "2/3", 0.8236]], "relaxed_in": "r²SCAN+rVV10", "before_relaxation": {"source": "a calculated one from the Open Quantum Materials Database", "space_group": "P-3m1", "cell": {"a": 4.308, "c": 10.592}, "sites": [["K", "1a", 0, 0, 0], ["K", "2d", "1/3", "2/3", 0.3566], ["H", "1b", 0, 0, 0.5], ["Cl", "2d", "1/3", "2/3", 0.8207]]}}, "values": {"formation_energy_eV_per_atom": -1.617, "energy_above_hull_meV_per_atom": 12, "cohesive_energy_eV_per_atom": 2.9, "band_gap_eV": 4.15, "gap_is_direct": false, "least_direct_gap_eV": 4.71, "density_g_per_cm3": 1.88, "volume_Å3_per_atom": 27.85, "magnetic_order": "none", "dimensions_of_bonding": 3, "is_polar": false, "nearest_neighbours_Å": {"K–H": 2.92, "K–Cl": 3.09}, "neighbours": {"K1": "6 Cl at 3.09 Å [KCl₆ octahedron]", "K2": "3 H at 2.92 Å and 3 Cl at 3.09 Å [KH₃Cl₃ octahedron, uneven bonds, angles 88 to 94°]", "H": "6 K at 2.92 Å", "Cl": "6 K at 3.09 Å"}, "shortest_distances_of_other_pairs_Å": {"K–K": 3.96}, "lowest_mixture_of_other_formulas": [{"formula": "KCl", "space_group": "Fm-3m", "share_of_atoms": 0.667, "formation_energy_eV_per_atom": -2.288, "structure_is_from": "the Materials Project"}, {"formula": "KH", "space_group": "Fm-3m", "share_of_atoms": 0.333, "formation_energy_eV_per_atom": -0.309, "structure_is_from": "the Materials Project"}], "energy_above_that_mixture_meV_per_atom": 12}, "notes_on_the_results": {"notes": ["Another structure of this formula, one from Alexandria in space group Immm, lies 5 meV per atom above the crystal, which counts as a tie, and has nearly the same volume.", "No moments survive from a start with parallel spins.", "The band gap is indirect, from H to A. The least direct gap lies at L."], "on_the_method": {"known_error": "On compounds with a large volume per atom in our tests, it missed measured formation enthalpies by 0.06 eV per atom and volumes by 1.7% on average. Its competing phases and elements may have used any of our builds. Put on one zero, their energies agreed within 0.13 meV per atom in nine of ten, but about one magnetic run in fifty ended in another state."}}, "run_times": {"relaxation_and_ground_state": ["The learned potential PET-MAD, first guess at the structure, which DFT may not use (6 atoms): 14 s on 4 vCPUs (AMD EPYC).", "r²SCAN+rVV10 single point (6 atoms, 81 k-points, spin-polarised): 13 s on 4 vCPUs (Intel Xeon).", "r²SCAN+rVV10 relaxation (6 atoms, 81 k-points, 6 steps): 18 s on 4 vCPUs (Intel Xeon).", "r²SCAN+rVV10 relaxation (6 atoms, 243 k-points, 2 steps): 8 s on 16 vCPUs (Intel Xeon).", "r²SCAN+rVV10 single point with band energies, 3 runs (6 atoms, 81 k-points): from 6 s (bands at 21 k-points) to 10 s (bands at 24 k-points) on 4 vCPUs (Intel Xeon), summing to 25 s.", "Together these used 6.8 vCPU-minutes."]}}